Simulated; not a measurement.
{"formula": "CsLiUI6", "space_group": "P-31c", "property": "orbital make-up of the electronic states", "method": {"name": "r²SCAN+U (U = 1 eV on uranium), with Löwdin's projections of the states", "program": "dft", "known_error": "We haven't tested it with a U on an f shell, and without a U another choice of orbitals often changes a share by 10 to 60% of itself, and typically moves a centre by 0.1 eV, or by 0.3 for an early metal's d and 0.7 for a metal's p."}, "notes": ["The DFT code projects the states on free atoms' orbitals, made orthogonal by Löwdin's method, and our own script averages over energy, so counts and shares are approximate.", "A shell's centre is the mean energy of the middle 80% of its filled states, over all its element's atoms, and its marks are the means around their 10% and 90% points. Its count includes its share of the bonds, so a formally empty shell has one too.", "Energies are from the valence-band top, and states are counted down to −12 eV, or −17 for Cs 5p, U 6d and I 5p. A shell may have gaps between its marks, so its centre is a mean and needn't be a level. Weight in a distant band can pull a mark far out, and the centre too.", "The U lowers the filled states of the shell that it acts on and raises the empty ones, so these figures depend on its size.", "In reality the 5f states of U are much changed by spin–orbit coupling and by correlation, which are left out, so their figures are only a rough guide.", "The shares of the highest filled and the lowest empty state are means over any states that are degenerate with them. Those within 0.3 eV can differ, since a flatter band nearby can outweigh that state.", "The rest of the states lies in shells that aren't named, such as most elements' outer s, or in no orbital, as between the atoms. Most metals' empty p shells aren't projected on, so their neighbours' counts and shares take in part of that weight.", "The empty d shell of Cs isn't projected on, so the other atoms' shares take in part of that weight.", "The d shell of U is wide enough to take in part of the neighbours' states, so its weight in the filled states can be too high.", "These states are calculated without spin–orbit coupling, which would split Cs 5p and I 5p.", "The remaining notes are on the crystal's structure and ground state.", "The ground state's moments on uranium are the spins alone, without the orbital moments that spin–orbit coupling brings. The real moments on uranium, and their order, may be quite different, or they may vanish.", "In our tests on UO₂, CeO₂ and CeF₃, the gap in r²SCAN+U was about 1 to 3 eV too narrow (against the measured gaps in Chen and Kaltsoyannis, J. Phys. Chem. C 126, 11426, 2022; Lukens et al., Chemical Science, 2023; and Itoh et al., Journal of Luminescence, 2009).", "With spin–orbit coupling a gap in r²SCAN+U is usually too narrow, so it needn't be nearer the real one than the gap without.", "r²SCAN+U can choose the wrong magnetic order, or give one to a crystal that really has none."], "caution": "The crystal's structure or ground state is in some doubt; see the notes after the results.", "values": {"filled_shells": {"Cs 5p": {"electrons_per_atom": 6.0, "centre_eV": -7.51, "lower_mark_eV": -7.5, "upper_mark_eV": -7.5}, "U 6d": {"electrons_per_atom": 2.3, "centre_eV": null, "lower_mark_eV": null, "upper_mark_eV": -1.1}, "U 5f": {"electrons_per_atom": 2.8, "centre_eV": -0.62, "lower_mark_eV": -1.3, "upper_mark_eV": 0.0}, "I 5p": {"electrons_per_atom": 5.4, "centre_eV": -1.15, "lower_mark_eV": -2.2, "upper_mark_eV": -0.3}}, "shares_within_0.3_eV_of_the_valence_band_top_percent": {"I 5p": 76, "U 5f": 23, "the rest": 1}, "shares_within_0.3_eV_of_the_conduction_band_bottom_percent": {"U 5f": 82, "I 5p": 16, "the rest": 2}, "shares_of_the_highest_filled_state_percent": {"I 5p": 55, "U 5f": 44, "the rest": 1}, "shares_of_the_lowest_empty_state_percent": {"U 5f": 85, "I 5p": 13, "the rest": 2}}, "structure": {"cell": {"a": 7.712, "c": 17.81}, "sites": [["Cs", "2b", 0, 0, 0], ["Li", "2c", "1/3", "2/3", 0.25], ["U", "2d", "2/3", "1/3", 0.25], ["I", "12i", 0.0007, 0.3606, 0.6516]], "relaxed_in": "r²SCAN+U (U = 1 eV on uranium)", "starting_structure": "a calculated one from the Alexandria database"}, "ground_state": {"method": "r²SCAN+U", "program": "dft", "energy_above_hull_meV_per_atom": 37, "magnetic_order": "antiferromagnetic", "kind_of_order_is_decided_in_this_method": false}, "notes_on_the_results": {"notes": ["Part of U 6d lies far down, among the s bands, which pull its lower mark down to −11.3 eV, and can pull its centre too, which comes out at −2.88 eV, so neither is given as a value.", "The highest energy at which Cs 5p holds most of the states is −7.45 eV, and the next band begins 4.80 eV above that.", "The remaining notes are on the crystal's structure and ground state.", "The magnetic order is undecided, since the lowest states are too close to rank with confidence. The spins lie 7.7 Å or more apart and hardly couple, so they would be paramagnetic at all but the lowest temperatures.", "The electrons with a U may settle in several states, and this is the lowest that a search found in this cell.", "The ground state's band edges weren't searched for again with spin–orbit coupling, so its gap with that may be too wide."]}, "run_times": {"this_property": ["r²SCAN+U single point with density of states (36 atoms, 36 k-points, 160-point k-mesh for the density of states, spin-polarised): 22 min on 16 vCPUs (Intel Xeon)."]}}